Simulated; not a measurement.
{"what": "Modifying a surface, as before an etch: added HF, on a rearranged form of amorphous Si₃N₄ with F and NH", "coverage": "4 HF molecules in the cell, which is 3.4 per nm²", "series": "The coverage changes, through 1, 2, 4, 6 and 8 in the cell.", "method": "Plane-wave PAW DFT in our DFT code, with a smooth cutoff centred on 570 eV, a Γ-centred 2×2 mesh, a dipole correction, and Gaussian smearing of 0.02 eV, extrapolated to zero. Slabs and gases were relaxed in r²SCAN+rVV10. RPBE, rev-vdW-DF2 and HSE06 are single points on the r²SCAN+rVV10 structures and lattice, and of those only rev-vdW-DF2 has dispersion. The cell keeps the untreated lattice, so a modified layer can be strained. Energies have no zero-point, thermal or spin–orbit terms, and none is a barrier. Each slab's energy had a search for lower electronic states, spin-polarised ones included (a lighter one in HSE06). Each gas is the lowest of a few shapes, in each functional's own lowest spin, which needn't be the measured ground state.", "starting_surface": "F₅H₁₈N₄₁Si₃₁, over 116.4 Å². The slab was cut from a glass that learned NEP potentials quenched from the melt, and that r²SCAN+rVV10 relaxed to zero stress. Its lower part is held, and the cut bonds there are capped with H. The learned PET-MAD-S 1.6 annealed both the glass and the slab's top, and r²SCAN+rVV10 then chose among several forms. This is one patch of 1.2 nm² of one glass, whose sites differ from each other and from other patches'. Its top has tetrahedra that share an edge, which may be unusually reactive. All that, and any count in its name, describes the surface as it was first made. A further search with nothing added, on learned potentials and then in DFT, found a rearranged form, which is the start here. Its energy against the first, in eV a cell, is -1.71 in r²SCAN+rVV10, -2.03 in RPBE and -1.61 in rev-vdW-DF2. Back bonds broken: 8 Si–N. New ones: 8 Si–N. Pairs of tetrahedra that share an edge, which may be unusually reactive: 7, against 5 at first. Some H has gone into the slab, down to 1.8 Å under the first form's top cation. Atoms other than H, N, O, S and halogens that lie over 1.2 Å from the first places that they best match: 5 Si (up to 2.2 Å; 1 lifted, by up to 1.9). A real surface needn't have this form.", "search": "Basin hopping with short anneals, on the learned potentials PET-MAD-XS and PET-MAD-S (1.6), which have no spin, tried 5,548 structures, with the added atoms on the surface, in its bonds and beneath it. From the lowest, 400 more were tried on another learned potential. The lowest from a search that began on the surface as it was first made was a start and a candidate too. The lowest structures at a neighbouring coverage (after a further search) were also tried here, first on a learned potential. The surface's own atoms could move, but none was added or lost. A structure didn't count if a molecule had come off (but for a hydride that hydrogen bonds hold), if two like added atoms had bonded, if one lay among the held atoms, or if it stood over 6 Å above the starting top. DFT calculated 21 of them and relaxed 13, with PET-MAD-S choosing the optimiser's steps. The lowest in this cell needn't be the real surface's form, nor one that it can reach.", "known_errors": "This surface's values haven't been checked against measurements. On elemental metals, r²SCAN+rVV10 overbound 14 measured adatoms by a mean 12% of their bonds (0.41 eV), and RPBE erred by 5%. Against nine measured enthalpies of reactions among main-group gases, the bare electronic energies were off by a mean 2% (0.16 eV) in r²SCAN+rVV10, 8% in RPBE, 5% in rev-vdW-DF2 and 2% in HSE06. Against four of tungsten's fluorides, which also lack spin–orbit coupling, r²SCAN+rVV10 overbound by a mean 7% (0.9 eV). Removal energies haven't been checked against measurements, and aren't etch rates. They can jump by several eV between coverages, with how well the hole heals. Of about 1,600 whose remaining atoms another calculation also reached, a fifth were over 10% lower with the rest in its lowest known form. RPBE's removal energies can be far below the others'. In one test each on Si, TiN and HfO₂, relaxing the slabs in RPBE at its own volume raised them by 1, 5 and 19% (up to 0.65 eV), which closed under a fifth of that difference. A second search, twice as hard and from another seed, ended over 0.05 eV a cell above or below the first in 3 of 78 plain overlayers, and in 33 of 76 rebuilt layers. Those 33 differed by a median 3% of the mean reaction energy (0.04 eV), and four by over 10%. On the same structures and one k-point, VASP differed from our DFT code by a mean 0.7% in both 173 reaction energies (0.01 eV) and 100 removal energies (0.03 eV). Lower structures can still have been missed. A rebuilt layer's shift of levels depends on the structure that its search ended in, which all the methods share. In 76 such layers a second search moved it by a mean 22% (0.24 eV) in r²SCAN+rVV10, and by up to 2 eV, with a change of sign. It moved 78 plain overlayers' shifts by a mean 4%, and seven of those by 0.05 to 0.5 eV.", "lowest_structure_in_r²SCAN+rVV10": "Back bonds broken in the cell: 5 (1 of them to the starting surface's bridging OH, NHₓ or F). Added atoms that lie beneath a neighbour, other than H on N, O or a halogen: 0. Atoms other than H, N, O, S and halogens that lie over 1.2 Å from the starting places that they best match: 2 Si (up to 2.2 Å). Still whole: 0 of the 4 HF. New bonds among the surface's own atoms: 1 Si–N.", "reaction_energies_eV (negative is downhill)": [{"reaction": "HF(g) → HF(surface, split or whole)", "mean_from_the_starting_surface": {"r²SCAN+rVV10": -2.15, "RPBE": -1.61, "rev-vdW-DF2": -1.92, "HSE06": -1.92}, "methods_on_its_sign": "they agree", "mean_from_2_to_4_in_the_cell": {"r²SCAN+rVV10": -1.5, "RPBE": -1.05, "rev-vdW-DF2": -1.32, "HSE06": -1.29}}], "taking_off_an_atom": {"about": "The energy to take one atom of the surface into the gas, alone or with ligands from within 5 Å. PET-MAD-S ranked up to 12 unlike atoms that have enough within that reach, mostly with only their own and the nearest others, and DFT relaxed what the easiest of those left behind. That had no further search, so each value is an upper bound on its reaction's energy in this cell. A lone atom was taken from a modified site. Bonds and moves are net changes, since a like atom can drop into the hole. Only these products were tried.", "from_this_surface": [{"leaves_as": "SiF₄(g)", "its_unpaired_electrons_in_r²SCAN+rVV10": 0, "energy_eV": {"r²SCAN+rVV10": 3.63, "RPBE": 2.25, "rev-vdW-DF2": 3.16, "HSE06": 3.1}, "methods_on_the_sign": "they agree", "bonds_cut": {"Si–N": 2, "Si–F": 2}, "net_bonds_gained_by_the_rest": {"Si–N": 2}, "its_ligands": "It had 2 of its 4 ligands, and took 2 from other atoms.", "atoms_tried": 6, "largest_move_of_the_rest_Å": 5.15}, {"leaves_as": "NH₃(g)", "its_unpaired_electrons_in_r²SCAN+rVV10": 0, "energy_eV": {"r²SCAN+rVV10": 0.76, "RPBE": 0.34, "rev-vdW-DF2": 0.66, "HSE06": 0.61}, "methods_on_the_sign": "they agree", "bonds_cut": {"Si–N": 1, "N–H": 1}, "net_bonds_gained_by_the_rest": {"Si–N": 1}, "its_ligands": "It had 2 of its 3 ligands, and took 1 from other atoms.", "atoms_tried": 4, "largest_move_of_the_rest_Å": 1.62}]}, "the_modified_layer": {"about": "All in r²SCAN+rVV10, as means over each group. For the surface's own atoms, two numbers are the values before and after the modification. Bonds are judged by distance. A back bond joins two of the starting surface's atoms, other than H and terminal groups, and counts as broken once it's 25% longer or another atom has gone into it. ICOHP (more negative for a stronger covalent bond, and not a bond energy) and the bond order ICOBI come from our DFT code's own, still provisional projection, and compare only between bonds of the same elements. Bader's charges are left out where their basins are in doubt. Löwdin's depend on the projection, and show only trends.", "added_atoms": [{"atoms": "4 F, bonded to 1 Si", "height_over_those_Å": 0.82, "Bader_charge_e": -0.88, "Löwdin_charge_e": -0.48, "F–Si": {"length_Å": 1.594, "ICOHP_eV": -8.68, "ICOBI": 0.64}}, {"atoms": "4 H, bonded to 1 N", "height_over_those_Å": 0.52, "Bader_charge_e": 0.43, "Löwdin_charge_e": 0.34, "H–N": {"length_Å": 1.016, "ICOHP_eV": -8.97, "ICOBI": 0.83}}], "lowest_and_highest_added_atom_over_the_starting_top_Å": [-4.05, 0.83], "mean_distance_to_the_nearest_like_added_atom_Å": {"H": 4.18, "F": 2.9}, "the_surface's_atoms": [{"atoms": "3 N, bonded to 1 H of the added atoms", "rise_Å": 0.04, "Bader_charge_e": [-2.37, -2.02], "change_of_Löwdin_charge_e": 0.06, "back_bonds_an_atom": {"before": 3.0, "kept": 2.0, "broken": 1.0}, "kept_back_bonds": {"to": "Si", "length_Å": [1.756, 1.72], "ICOHP_eV": [-8.02, -8.32], "ICOBI": [0.804, 0.803]}}, {"atoms": "1 lifted N, bonded to 1 H of the added atoms", "rise_Å": 1.92, "Bader_charge_e": [-1.98, -1.61], "change_of_Löwdin_charge_e": 0.04, "back_bonds_an_atom": {"before": 2.0, "kept": 1.0, "broken": 1.0}, "kept_back_bonds": {"to": "Si", "length_Å": [1.706, 1.67], "ICOHP_eV": [-8.64, -9.31], "ICOBI": [0.897, 0.948]}}, {"atoms": "4 Si, bonded to 1 F of the added atoms", "rise_Å": 0.57, "Bader_charge_e": [3.21, 3.28], "change_of_Löwdin_charge_e": 0.15, "back_bonds_an_atom": {"before": 3.5, "kept": 2.2, "broken": 1.2, "new": {"N": 0.2}}, "kept_back_bonds": {"to": "N", "length_Å": [1.738, 1.706], "ICOHP_eV": [-8.19, -8.59], "ICOBI": [0.819, 0.834]}}], "broken_back_bonds_in_the_cell": 5}, "levels_eV": {"about": "The edges are the highest filled and lowest empty levels on the mesh, from the vacuum over the top face. The whole slab's are often states of its untreated back, so the upper half's take only levels with a third or more of their weight above about the starting slab's middle, and can jump by 1 eV or more as a level crosses that share. They are a thin slab's, which may be surface states, and aren't the bulk's ionisation energy or electron affinity.", "edges": {"r²SCAN+rVV10": {"before": {"whole_slab": [-6.5, -2.21], "upper_half": [-6.5, -2.21]}, "after": {"whole_slab": [-6.36, -1.73], "upper_half": [-6.69, -1.4]}}, "HSE06": {"before": {"whole_slab": [-7.16, -2.02], "upper_half": [-7.16, -2.02]}, "after": {"whole_slab": [-7.05, -1.73], "upper_half": [-7.38, -1.17]}}}, "rise_of_the_vacuum_level_over_the_held_atoms'_potential": {"r²SCAN+rVV10": -0.25, "RPBE": -0.24, "rev-vdW-DF2": -0.27, "HSE06": -0.24}}, "other_structures": {"others_that_r²SCAN+rVV10_relaxed_to_within_0.01_to_0.2_eV_a_cell": 4}, "structure": {"about": "Relaxed in r²SCAN+rVV10, in Cartesian Å, and without its 25 deepest atoms.", "cell": [[10.728, 0.0, 0.0], [0.593, 10.854, 0.0], [0.0, 0.0, 28.0]], "added": ["H 1.88 9.15 11.94", "F 9.78 10.55 10.74", "F 0.62 1.20 10.60", "F 0.72 8.24 10.20", "F 1.76 4.97 9.96", "H 5.79 8.60 9.75", "H 10.62 1.55 8.89", "H 9.26 9.63 7.06"], "others": ["H 1.87 10.32 13.12", "N 2.21 10.06 12.21", "F 2.82 1.51 11.61", "Si 1.90 0.36 11.03", "F 7.55 9.45 11.02", "F 4.98 0.15 10.75", "Si 8.54 10.00 9.93", "F 7.02 7.08 9.83", "F 8.42 2.89 9.79", "H 2.69 2.65 9.67", "N 3.22 10.57 9.63", "Si 4.91 10.64 9.36", "H 8.85 5.25 9.25", "N 9.08 8.64 9.01", "N 7.39 0.43 9.00", "N 5.52 9.08 8.89", "Si 10.78 8.48 8.76", "N 2.47 2.78 8.68", "Si 8.37 1.82 8.62", "Si 8.01 7.33 8.60", "Si 1.74 4.34 8.49", "N 8.82 5.86 8.45", "Si 2.52 9.77 8.29", "H 5.38 3.79 8.26", "N 4.73 1.01 8.20", "N 0.83 9.91 8.19", "N 9.95 1.53 8.12", "N 3.08 8.12 8.11", "N 10.92 4.30 7.85", "H 10.42 3.41 7.82", "N 0.47 7.16 7.76", "Si 4.77 7.98 7.72", "Si 6.36 0.82 7.64", "Si 3.73 2.30 7.60", "N 4.78 3.64 7.46", "Si 10.19 5.77 7.43", "N 2.54 5.45 7.42", "N 7.37 2.21 7.30", "N 5.14 6.31 7.28", "Si 2.07 7.10 7.14", "N 7.26 7.61 7.11", "Si 10.36 0.27 7.00", "Si 4.09 5.06 6.85", "N 3.03 10.46 6.83", "N 9.73 10.18 6.34", "N 7.03 10.63 6.29", "Si 6.52 6.25 6.23", "N 5.04 8.75 6.17", "Si 6.74 8.96 6.13", "N 2.99 2.21 6.02", "N 7.30 4.74 5.92", "Si 7.45 3.04 5.81", "N 9.83 5.97 5.79", "Si 3.49 9.25 5.65", "Si 2.11 0.76 5.63", "N 0.40 1.12 5.62", "N 2.37 7.85 5.54", "N 3.94 4.81 5.14", "N 9.09 3.27 4.99", "Si 8.70 4.95 4.91", "N 7.90 8.59 4.90", "N 6.38 2.14 4.84", "Si 9.29 9.66 4.78", "Si 2.89 3.43 4.77", "Si 6.70 0.46 4.71", "N 6.18 6.62 4.52", "Si 10.62 2.41 4.50", "N 3.26 10.44 4.43", "Si 10.28 6.88 4.40", "N 1.19 3.55 4.28"]}, "run_times": ["r²SCAN+rVV10 relaxation of the starting surface in our DFT code, with other functionals' single points, 2 runs (95 atoms): 341 to 442 s each on 16 vCPUs (AMD EPYC, Intel Xeon 6975P-C).", "r²SCAN+rVV10 relaxations of a gas in our DFT code, with other functionals' single points, 3 runs (2 to 5 atoms): 56 to 1,851 s each on 8 vCPUs (AMD EPYC).", "relaxations with the treatment undone, on the learned potential PET-MAD-S (1.6): 58 s on 16 vCPUs (AMD EPYC 9755).", "HSE06 single points in our DFT code, from r²SCAN+rVV10's states, 2 runs (95 to 103 atoms): 28 to 57 s each on one H100.", "basin hopping on the learned potentials PET-MAD-XS and PET-MAD-S (1.6), 8 runs (103 atoms): 1,404 to 2,609 s each on 16 vCPUs (AMD EPYC, Intel Xeon).", "random changes to structures, with no calculation, 2 runs: 6 to 7 s each on 4 vCPUs (AMD EPYC, Intel Xeon).", "relaxations with a learned potential, and not DFT, 7 runs (103 atoms): 2 to 30 s each on one shared H100.", "r²SCAN+rVV10 relaxations of a coverage's candidates in our DFT code, with other functionals' single points (103 atoms): 1,716 s on 16 vCPUs (Intel Xeon 6975P-C).", "r²SCAN+rVV10 relaxations of the surfaces that products leave behind, in our DFT code, with other functionals' single points (99 atoms): 986 s on 16 vCPUs (Intel Xeon)."]}